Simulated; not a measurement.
{"formula": "MgF2", "space_group": "Pa-3", "property": "elastic stiffness", "method": {"name": "r²SCAN, from the stresses under strains of about 1% with the atoms relaxed, at 0 K", "program": "dft", "known_error": "In our tests of r²SCAN on semiconductors and insulators without moments, the bulk modulus was typically 6% from the measured one (167 crystals), and the shear modulus 4%, mostly too high (57)."}, "notes": ["The constants are the independent ones, in Voigt's notation.", "The first three moduli are a polycrystal's, as Hill's means of Reuss's and Voigt's bounds, and they give the sound speeds and the Debye temperature. The hydrostatic bulk modulus is a single crystal's, in the limit of zero pressure. The minimum conductivity is Cahill's estimate of what vibrations alone would carry in the same solid fully disordered, at high temperature, and isn't the crystal's.", "An elastically stable crystal can still have unstable vibrations.", "The remaining notes are on the crystal's structure and ground state.", "A real form can lie above another if it is made at high pressure or temperature. DFT can also misrank two forms, as r²SCAN puts rutile above anatase, and hcp Co above bcc.", "The gap of a halide in r²SCAN is typically 25 to 35% too narrow, by our tests."], "values": {"bulk_modulus_GPa": 116, "shear_modulus_GPa": 63.1, "young_modulus_GPa": 160, "poisson_ratio": 0.27, "elastically_stable": true, "elastic_constants_GPa": {"C11": 203, "C12": 72.3, "C44": 61.9}, "density_g_per_cm3": 3.44, "hydrostatic_bulk_modulus_GPa": 116, "bulk_modulus_bounds_GPa": [116, 116], "shear_modulus_bounds_GPa": [63.1, 63.2], "universal_anisotropy_index": 0.01, "bulk_over_shear_modulus": 1.83, "young_moduli_along_x_y_z_GPa": [164, 164, 164], "linear_compressibilities_along_x_y_z_per_TPa": [2.88, 2.88, 2.88], "longitudinal_sound_speed_km_per_s": 7.62, "transverse_sound_speed_km_per_s": 4.28, "mean_sound_speed_km_per_s": 4.77, "debye_temperature_K": 658, "minimum_lattice_thermal_conductivity_W_per_m_K": 1.9}, "measured": ["Measured on MgF2 (rutile type, P42/mnm): Debye temperature 602 K (derived from elastic constants).", "Measured on MgF2 (P42/mnm): Debye temperature 626 K (single crystal, 173 K, from elastic constants).", "Measured on MgF2 (tetragonal, P42/mnm): Debye temperature 535 K (single crystal).", "Measured on MgF2 (P42/mnm): Poisson's ratio 0.269.", "Measured on MgF2 (tetragonal, P42/mnm): Young's modulus 138.5 GPa.", "Measured on MgF2 (P42/mnm): Young's modulus 138 GPa (298 K).", "Measured: bulk modulus 123 GPa (PdF2 type).", "Measured on MgF2 (P42/mnm): density 3.2 g/cm³.", "Measured on MgF2 (P42/mnm): density 3.17 g/cm³ (ceramic, hot-pressed).", "Measured on MgF2 (sellaite, P42/mnm): density 3.15 g/cm³ (specific gravity).", "Measured on MgF2 (rutile, P42/mnm): longitudinal speed of sound 7.4 km/s (polycrystal).", "Measured on MgF2 (P42/mnm): shear modulus 53.9 GPa.", "Measured on MgF2 (P42/mnm): shear modulus 54.5 GPa (polycrystal).", "Measured on MgF2 (P42/mnm): shear modulus 54.7 GPa (298 K, ultrasonic pulse superposition).", "Measured on MgF2 (rutile, P42/mnm): transverse speed of sound 4.164 km/s (polycrystal, 298 K, ultrasonic pulse).", "Measured on MgF2 (rutile, P42/mnm): transverse speed of sound 4.14 km/s (polycrystal)."], "structure": {"cell": {"a": 4.936}, "sites": [["Mg", "4a", 0, 0, 0], ["F", "8c", 0.341, 0.341, 0.341]], "relaxed_in": "r²SCAN", "starting_structure": "a calculated one from the Materials Project"}, "ground_state": {"method": "r²SCAN", "program": "dft", "energy_above_hull_meV_per_atom": 57, "magnetic_order": "none"}, "notes_on_the_results": {"notes": ["The remaining notes are on the crystal's structure and ground state.", "The crystal lies 57 meV per atom above another structure of this formula, one from the Materials Project in space group P4_2/mnm."]}, "run_times": {"this_property": ["r²SCAN relaxation in a fixed cell for the elastic constants, 2 runs (12 atoms, 250 k-points, 3 steps): 7 to 8 s each on 16 vCPUs (AMD EPYC)."]}}